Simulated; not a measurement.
{"material": "amorphous SiO₂/largely crystalline HfO₂ with an oxide layer of 75% W and 25% Ge", "family": "dipole layers between amorphous silica and largely crystalline hafnia", "design": {"dopant": "W", "codopant": "Ge", "share": 25}, "added_cations_1e14_per_cm2": {"Ge": 1.81, "W": 5.44}, "method": "Learned potentials made this structure. NEP89 quenched the two films, and PET-MAD relaxed them, and then, with every mass set to 25 u, melted the middle of the stack at 5000 K, held it at 3200 K for 4.5 ps, cooled it to 1400 K in 9 ps and then to 100 K, and relaxed it. r²SCAN at 500 eV (PAW, Γ point, dipole correction) then relaxed it for up to 12 steps, towards 0.12 eV/Å. Atoms tagged 0 stayed where the potentials put them, and those tagged 2 moved as one body. The undoped stacks' and crystalline oxides' values were calculated beforehand in the DFT code, with the same PAW files. A threshold shift is the vacuum step of a blank, which is the same stack with a layer of HfO₂, less this stack's.", "check_against_measurements": "This method missed its check: for six elements, differences between mean shifts were 0.32 V off, where 0.25 was allowed and predicting no change gives 0.44. That supports a large change's direction, and not its size. The other quantities are unchecked. No measured shift was compared for Ge. No measured shift was compared for W.", "limits": "There is no silicon channel, gate metal or fixed charge, and the layer was put at the interface by hand. The potentials have no explicit long-range electrostatics. PET-MAD's energies favour large dipoles more than r²SCAN's do, so it probably exaggerates differences between layers. The slab's free faces can set its gap. The melt's height is fixed by an assumed volume for each oxide, which the added thickness mostly repeats.", "note": "This is one small glass. Its step scatters from glass to glass by 0.6 to 1.2 V, depending on the layer, so only the mean of many is a prediction. A state's shares are as the DFT code divides it among the atoms, and another division would give other shares.", "zero_of_the_shifts": "The blank only adds HfO₂ to HfO₂, which should shift nothing, yet its vacuum step lies 0.26 ± 0.05 V from that of the stack with no layer, for an unknown cause. So the zero of these shifts is unsure by about that much, and those from the blank were mostly more negative than the measured ones.", "threshold_shift_of_all_cells_V": {"mean": -0.291, "standard_error": 0.09, "cells": 120, "mean_from_the_stack_with_no_layer": -0.028}, "r2SCAN": {"vacuum_step_hafnia_less_silica_eV": -1.5, "slab_gap_eV": 3.057, "highest_filled_state_shares": {"O": 0.95, "Si": 0.0, "Hf": 0.05, "W": 0.0, "Ge": 0.0}, "lowest_empty_state_shares": {"O": 0.42, "Si": 0.0, "Hf": 0.03, "W": 0.54, "Ge": 0.01}, "threshold_shift_V": -0.357, "largest_force_left_eV_per_angstrom": 0.89, "dopants": {"Ge": {"effective_coordination_number": 4.83, "oxygen_bond_angstrom": 1.826, "share_of_its_oxygens_on_Si": 0.2, "share_of_its_oxygens_on_Hf": 0.6}, "W": {"effective_coordination_number": 4.48, "oxygen_bond_angstrom": 1.83, "share_of_its_oxygens_on_Si": 0.17, "share_of_its_oxygens_on_Hf": 0.38}}, "Si_O_Si_bridges": 45, "oxygens_on_one_Si": 6, "O_O_bonds": 0}, "structure_from_the_learned_potentials": {"cell_angstrom": [10.5, 10.5, 31.0], "elements": "O O Si O Si O O O O O Si Si O O O O O O O Si O O Si O O O O O Si O O O O Si O Si O Si O O Si O O O Si O O O Si O Si Si Si Si Si O O O O O O O O O Si Si Si Si O Si O Si Hf O O O Hf Hf O O O O O O Hf Hf O O O O O O O O O O O O O O O Hf Hf O O Hf Hf O O Hf Hf O O O Hf O O Hf Hf Hf O Hf O O O O O Hf O O Hf Hf O Hf O O O O Hf Hf O O Hf Hf W O W O O Ge O O O O W O O O W O W O O O O O O O Ge O O O O W", "tags": "000100110111100000111011001101010000010101100100101111111100111110000000112212212121222121111221222222112111122221221122112121122211211112121112111111111111111111111111111111", "positions_angstrom": [[3.497, 2.172, 6.543], [4.709, 10.22, 8.87], [0.591, 2.062, 8.905], [7.277, 2.452, 9.403], [2.102, 1.363, 6.553], [1.678, 7.81, 5.446], [0.381, 2.78, 10.415], [3.364, 3.605, 11.804], [9.574, 1.588, 8.561], [8.716, 0.688, 10.833], [7.046, 3.942, 9.89], [10.089, 4.227, 10.663], [5.974, 4.034, 11.099], [1.025, 2.388, 5.888], [9.637, 4.157, 6.636], [4.038, 8.484, 6.097], [7.383, 0.137, 8.512], [5.687, 0.768, 6.703], [4.891, 8.296, 10.85], [4.603, 4.65, 11.723], [9.215, 6.729, 13.128], [10.448, 8.305, 9.178], [4.607, 1.014, 9.85], [8.542, 4.362, 10.239], [1.365, 6.654, 7.826], [8.922, 6.267, 8.257], [8.556, 7.405, 10.69], [2.36, 7.792, 10.09], [2.509, 8.99, 6.203], [8.74, 9.316, 12.611], [2.26, 10.498, 5.678], [3.269, 1.22, 10.768], [4.19, 7.248, 8.474], [8.236, 1.189, 9.38], [9.948, 6.637, 5.911], [6.011, 10.142, 7.845], [7.526, 5.428, 6.216], [3.902, 7.283, 10.061], [5.747, 3.474, 6.618], [5.428, 9.759, 13.012], [4.978, 2.168, 7.158], [1.89, 10.159, 16.581], [9.912, 4.235, 12.258], [4.911, 2.234, 8.801], [9.001, 5.64, 6.765], [6.746, 7.546, 12.586], [5.216, 6.1, 6.578], [1.629, 1.094, 8.102], [0.577, 2.017, 13.933], [0.963, 3.523, 8.265], [5.31, 8.284, 12.418], [9.621, 6.904, 9.576], [5.798, 0.75, 12.545], [3.232, 2.044, 12.215], [8.329, 7.779, 12.261], [4.09, 5.838, 10.755], [8.281, 7.698, 18.522], [1.92, 1.673, 13.068], [6.573, 4.87, 8.671], [2.074, 9.091, 7.756], [7.301, 1.059, 13.035], [5.809, 0.841, 10.922], [9.888, 1.228, 13.166], [4.595, 1.699, 13.045], [8.69, 0.438, 12.434], [6.244, 4.941, 7.064], [4.938, 7.596, 7.106], [1.471, 7.997, 8.751], [6.199, 8.6, 7.378], [1.042, 6.544, 6.227], [1.518, 5.007, 5.943], [0.704, 3.779, 6.663], [1.324, 6.309, 20.264], [6.538, 2.34, 19.648], [6.391, 6.465, 23.739], [9.891, 3.942, 23.55], [7.963, 6.464, 20.098], [8.141, 5.35, 24.032], [8.137, 9.229, 25.485], [8.13, 10.36, 22.048], [6.391, 3.941, 23.548], [8.059, 5.111, 21.891], [2.891, 6.464, 23.741], [6.05, 7.432, 20.608], [4.64, 5.351, 24.031], [1.139, 0.102, 24.017], [8.144, 6.79, 25.552], [4.691, 5.032, 21.865], [9.89, 1.222, 23.731], [2.904, 4.811, 19.903], [1.483, 9.667, 19.276], [4.798, 6.72, 18.16], [8.391, 7.967, 21.325], [4.638, 9.23, 25.489], [4.641, 6.789, 25.555], [4.577, 1.607, 18.045], [6.388, 9.193, 23.536], [4.639, 3.976, 25.501], [9.891, 6.467, 23.73], [4.639, 1.534, 25.546], [9.891, 9.196, 23.534], [6.392, 7.94, 25.122], [6.554, 9.139, 21.499], [3.998, 9.762, 19.457], [2.891, 9.191, 23.535], [1.471, 6.116, 16.459], [9.856, 4.003, 21.456], [1.154, 10.472, 21.797], [2.887, 1.57, 20.4], [1.14, 5.35, 24.03], [9.891, 7.938, 25.117], [1.141, 3.976, 25.502], [1.14, 1.534, 25.548], [1.187, 5.084, 21.93], [2.891, 7.939, 25.122], [2.89, 1.217, 23.73], [9.561, 0.343, 20.042], [4.866, 1.022, 19.982], [9.891, 2.683, 25.13], [6.39, 2.683, 25.128], [3.037, 5.63, 15.341], [0.982, 1.208, 19.673], [8.139, 3.976, 25.504], [8.437, 2.608, 21.045], [2.889, 3.94, 23.546], [6.468, 5.034, 19.81], [4.798, 2.553, 21.478], [4.639, 0.101, 24.016], [1.136, 6.789, 25.552], [6.39, 1.217, 23.733], [6.506, 3.662, 21.306], [2.91, 3.449, 21.412], [8.14, 1.534, 25.55], [2.807, 9.312, 20.99], [0.746, 7.931, 21.174], [0.117, 5.712, 10.175], [4.665, 10.16, 21.842], [1.139, 9.229, 25.488], [4.635, 6.067, 20.091], [8.14, 0.104, 24.016], [10.02, 2.276, 18.536], [0.604, 7.927, 16.0], [9.881, 9.388, 21.469], [2.89, 2.683, 25.126], [7.962, 9.304, 17.553], [6.14, 8.914, 17.797], [3.359, 0.972, 16.889], [0.553, 3.604, 14.268], [0.877, 2.772, 21.0], [8.003, 1.275, 19.696], [0.476, 1.532, 15.522], [8.006, 9.092, 15.87], [1.101, 4.26, 17.194], [4.06, 7.592, 13.197], [0.057, 2.81, 16.864], [4.977, 5.066, 13.263], [5.276, 7.191, 15.493], [9.846, 5.479, 20.029], [1.053, 8.874, 17.472], [10.32, 5.697, 15.395], [4.702, 8.09, 16.951], [3.152, 7.351, 20.652], [1.077, 7.023, 18.349], [7.911, 0.616, 17.934], [6.723, 10.44, 20.02], [4.337, 9.892, 16.387], [3.428, 2.008, 15.553], [1.884, 1.707, 17.88], [4.226, 6.251, 14.284], [9.918, 9.549, 17.693], [9.066, 3.409, 16.333], [1.452, 6.076, 13.137], [2.892, 7.862, 16.968], [10.472, 5.395, 13.614]]}, "structure_after_r2SCAN": {"cell_angstrom": [10.5, 10.5, 31.0], "elements": "O O Si O Si O O O O O Si Si O O O O O O O Si O O Si O O O O O Si O O O O Si O Si O Si O O Si O O O Si O O O Si O Si Si Si Si Si O O O O O O O O O Si Si Si Si O Si O Si Hf O O O Hf Hf O O O O O O Hf Hf O O O O O O O O O O O O O O O Hf Hf O O Hf Hf O O Hf Hf O O O Hf O O Hf Hf Hf O Hf O O O O O Hf O O Hf Hf O Hf O O O O Hf Hf O O Hf Hf W O W O O Ge O O O O W O O O W O W O O O O O O O Ge O O O O W", "tags": "000100110111100000111011001101010000010101100100101111111100111110000000112212212121222121111221222222112111122221221122112121122211211112121112111111111111111111111111111111", "positions_angstrom": [[3.497, 2.172, 6.543], [4.709, 10.22, 8.87], [0.591, 2.062, 8.905], [7.295, 2.459, 9.394], [2.102, 1.363, 6.553], [1.678, 7.81, 5.446], [0.402, 2.772, 10.42], [3.433, 3.692, 11.919], [9.574, 1.588, 8.561], [8.756, 0.656, 10.815], [7.074, 3.948, 9.881], [10.118, 4.223, 10.685], [5.994, 4.005, 11.072], [1.025, 2.388, 5.888], [9.637, 4.157, 6.636], [4.038, 8.484, 6.097], [7.383, 0.137, 8.512], [5.687, 0.768, 6.703], [4.851, 8.306, 10.929], [4.699, 4.702, 11.757], [9.256, 6.69, 13.208], [10.448, 8.305, 9.178], [4.651, 1.017, 9.854], [8.563, 4.359, 10.282], [1.365, 6.654, 7.826], [8.922, 6.267, 8.257], [8.605, 7.346, 10.729], [2.366, 7.791, 10.087], [2.509, 8.99, 6.203], [8.834, 9.271, 12.606], [2.26, 10.498, 5.678], [3.341, 1.294, 10.786], [4.19, 7.248, 8.474], [8.236, 1.189, 9.38], [9.948, 6.637, 5.911], [6.011, 10.142, 7.845], [7.526, 5.428, 6.216], [3.914, 7.294, 10.073], [5.747, 3.474, 6.618], [5.465, 9.79, 13.026], [4.978, 2.168, 7.158], [2.695, 9.852, 16.477], [9.98, 4.234, 12.288], [4.911, 2.234, 8.801], [9.001, 5.64, 6.765], [6.802, 7.578, 12.592], [5.216, 6.1, 6.578], [1.629, 1.094, 8.102], [0.691, 1.895, 13.948], [0.963, 3.523, 8.265], [5.342, 8.295, 12.477], [9.645, 6.886, 9.574], [5.888, 0.752, 12.522], [3.345, 2.106, 12.23], [8.39, 7.74, 12.29], [4.14, 5.857, 10.772], [9.142, 7.1, 18.219], [2.055, 1.695, 13.092], [6.573, 4.87, 8.671], [2.074, 9.091, 7.756], [7.398, 1.027, 13.021], [5.875, 0.801, 10.898], [10.003, 1.123, 13.159], [4.739, 1.768, 12.996], [8.775, 0.388, 12.412], [6.244, 4.941, 7.064], [4.938, 7.596, 7.106], [1.471, 7.997, 8.751], [6.199, 8.6, 7.378], [1.042, 6.544, 6.227], [1.518, 5.007, 5.943], [0.704, 3.779, 6.663], [2.61, 5.721, 20.022], [7.898, 1.765, 19.421], [7.7, 5.867, 23.526], [11.2, 3.344, 23.336], [9.202, 5.876, 19.832], [9.449, 4.751, 23.818], [9.445, 8.63, 25.271], [9.413, 9.736, 21.846], [7.699, 3.342, 23.334], [9.347, 4.563, 21.68], [4.199, 5.866, 23.527], [7.332, 6.772, 20.606], [5.948, 4.752, 23.818], [2.448, -0.496, 23.803], [9.452, 6.192, 25.338], [5.956, 4.436, 21.659], [11.198, 0.623, 23.518], [4.208, 4.226, 19.706], [2.855, 9.261, 19.121], [6.248, 6.503, 18.083], [9.707, 7.419, 20.956], [5.946, 8.631, 25.275], [5.949, 6.191, 25.341], [5.546, 1.262, 17.934], [7.696, 8.595, 23.322], [5.947, 3.378, 25.287], [11.199, 5.869, 23.516], [5.947, 0.936, 25.332], [11.199, 8.598, 23.32], [7.7, 7.341, 24.908], [7.857, 8.585, 21.244], [5.491, 9.094, 19.102], [4.199, 8.592, 23.321], [1.778, 5.502, 16.257], [11.119, 3.433, 21.236], [2.472, 9.879, 21.618], [4.216, 0.886, 20.269], [2.448, 4.752, 23.816], [11.199, 7.339, 24.903], [2.45, 3.378, 25.288], [2.448, 0.935, 25.334], [2.438, 4.576, 21.704], [4.199, 7.341, 24.908], [4.198, 0.618, 23.516], [10.895, -0.186, 20.006], [6.22, 0.481, 19.673], [11.199, 2.085, 24.916], [7.698, 2.084, 24.914], [3.575, 5.348, 15.466], [2.235, 0.684, 19.706], [9.447, 3.377, 25.29], [9.626, 2.013, 21.126], [4.197, 3.342, 23.332], [7.723, 4.438, 19.584], [6.13, 1.958, 21.222], [5.947, -0.498, 23.802], [2.444, 6.19, 25.338], [7.698, 0.619, 23.52], [7.813, 3.09, 21.127], [4.266, 2.869, 21.231], [9.448, 0.936, 25.336], [4.134, 8.776, 20.696], [2.098, 7.373, 20.906], [0.147, 5.698, 10.17], [5.992, 9.59, 21.543], [2.447, 8.63, 25.274], [5.929, 5.495, 19.887], [9.448, -0.495, 23.802], [10.852, 1.948, 18.891], [1.701, 7.486, 15.891], [11.19, 8.753, 21.277], [4.198, 2.084, 24.912], [9.316, 8.814, 17.386], [7.444, 8.842, 17.172], [4.196, 0.727, 16.834], [0.5, 3.455, 14.333], [2.238, 2.214, 21.011], [9.426, 0.793, 19.519], [0.806, 1.223, 15.474], [9.685, 8.623, 15.76], [1.468, 3.636, 17.039], [4.214, 7.573, 13.4], [0.388, 2.222, 17.02], [5.258, 5.126, 13.234], [5.839, 7.071, 15.51], [11.093, 4.917, 19.822], [2.273, 8.364, 17.344], [10.347, 5.521, 15.561], [5.793, 7.986, 17.127], [4.448, 6.811, 20.33], [2.152, 6.269, 18.078], [9.573, 0.186, 17.688], [8.143, 9.84, 19.671], [5.178, 9.696, 16.344], [4.193, 1.815, 15.541], [2.742, 1.354, 17.887], [4.644, 6.232, 14.43], [11.112, 8.599, 18.121], [9.382, 2.902, 16.714], [1.502, 5.93, 13.454], [4.014, 7.682, 17.383], [10.441, 5.308, 13.75]]}, "run_times": ["melt and quench of 2 cells with the learned potential PET-MAD, 64 runs (174 atoms): 2,269 to 6,109 s each on 4 vCPUs (AMD EPYC, Intel Xeon).", "r²SCAN relaxation, 127 runs (174 atoms): 127 to 1,361 s each on 16 vCPUs (AMD EPYC, Intel Xeon).", "HSE06 single point, 4 runs (174 atoms): 421 to 807 s each on 16 vCPUs (AMD EPYC, Intel Xeon)."]}